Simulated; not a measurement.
{"formula": "CsAmS2", "space_group": "R-3m", "property": "relaxed structure and formation energy", "method": {"name": "r²SCAN+rVV10", "program": "dft", "known_error": "On compounds of Pa to Cm in our tests, with or without rVV10, it missed over 50 measured formation enthalpies by 0.07 to 0.08 eV per atom and 147 volumes by 2.2% on average."}, "notes": ["DFT took every step of the relaxation. No distortion of lower symmetry was looked for, except any that an order of spins or orbitals brings, so the crystal may be unstable against one.", "The values with spin–orbit coupling rest on a further run, with no atom moved and the spins started along c. All the others leave it out. With Pa to Cm we haven't tested the coupling's effect on the formation energy against measurement, and it can differ much between functionals and between programs.", "The hull is built from a list of measured and predicted phases of these elements, in the same method. Most of those were relaxed by a learned potential and then loosely by DFT, which in a few left the potential's cell as it was.", "In our tests the cohesive energies of Th to Cm missed by up to 1 eV per atom.", "The density takes Am's mass number as 243.", "The states at the Fermi level are averaged over about 0.1 eV.", "Nearly all the compounds of Am from which the hull is built are copies of like elements' compounds, so a missing competing phase is likelier than usual.", "A partly filled 5f shell has several states in r²SCAN, and a calculation can end in one that is up to 0.1 eV per atom above the lowest, with another gap and another ranking of the magnetic orders. In our tests against measurement, r²SCAN bound trivalent americium too weakly, by about 0.8 eV for each Am atom, and tetravalent by 0.4. So it can make americium divalent where it really isn't.", "The moments on americium are the spins alone, without the orbital moment. In trivalent americium, the usual kind, the orbital moment cancels the spin, so americium may really have no moment.", "Americium has no stable isotope, so this crystal is radioactive.", "r²SCAN puts the filled 5f levels of americium too high and the empty ones too low, which can close a gap, and then makes its magnetic order unreliable.", "r²SCAN+rVV10 can give a metal moments that are too large, or that the real one lacks, and can choose the wrong order."], "caution": "Some of these results are doubtful; see the notes after them.", "values": {"formation_energy_eV_per_atom": -1.881, "energy_above_hull_meV_per_atom": 0, "cohesive_energy_eV_per_atom": 4.27, "band_gap_eV": 0.0, "states_at_fermi_level_per_eV_per_atom": 0.58, "unenhanced_sommerfeld_coefficient_mJ_per_K2_per_mol_of_atoms": 1.38, "density_g_per_cm3": 6.08, "volume_Å3_per_atom": 30.07, "magnetic_order": "ferromagnetic", "kind_of_order_is_decided_in_this_method": false, "net_moment_μB_per_formula_unit": 6.0, "formation_energy_with_spin_orbit_eV_per_atom": -1.919, "band_gap_with_spin_orbit_eV": 0.0, "states_at_fermi_level_with_spin_orbit_per_eV_per_atom": 0.59, "dimensions_of_bonding": 3, "is_polar": false, "nearest_neighbours_Å": {"Am–S": 2.81, "Cs–S": 3.49}, "neighbours": {"Cs": "6 S at 3.49 Å", "Am": "6 S at 2.81 Å [AmS₆ octahedron, angles 84 to 96°]", "S": "3 Am at 2.81 Å and 3 Cs at 3.49 Å"}, "lowest_mixture_of_other_formulas": [{"formula": "Am3S4", "space_group": "I-43d", "share_of_atoms": 0.583, "formation_energy_eV_per_atom": -2.194, "structure_is_by_analogy": true}, {"formula": "Cs2S", "space_group": "Pnma", "share_of_atoms": 0.25, "formation_energy_eV_per_atom": -1.279, "structure_is_from": "the Materials Project"}, {"formula": "Cs2S2", "space_group": "Pbam", "share_of_atoms": 0.167, "formation_energy_eV_per_atom": -1.16, "structure_is_by_analogy": true}], "energy_above_that_mixture_meV_per_atom": -87}, "structure": {"cell": {"a": 4.184, "c": 23.797}, "sites": [["Cs", "3a", 0, 0, 0], ["Am", "3b", 0, 0, 0.5], ["S", "6c", 0, 0, 0.2273]], "relaxed_in": "r²SCAN+rVV10", "before_relaxation": {"source": "a guess, made by putting other elements into another crystal's structure, with its cell estimated from like compounds, by learned potentials and a fit to DFT's volumes", "space_group": "R-3m", "cell": {"a": 4.19, "c": 23.958}, "sites": [["Cs", "3a", 0, 0, 0], ["Am", "3b", 0, 0, 0.5], ["S", "6c", 0, 0, 0.227]]}}, "notes_on_the_results": {"notes": ["Through its 6 S, Am shares edges with 6 Am. That count leaves out Cs.", "The formation energy is relative to bcc Cs, double hcp Am (antiferromagnetic in r²SCAN+rVV10, unlike the real metal) and orthorhombic S₈.", "The Cs₂S₂ in the mixture lies 13 meV per atom below a measured form, which is in space group Immm (COD 1529661).", "Another structure of this formula, one built by analogy with a form of CsPuS₂, in space group P6_3/mmc, lies 3 meV per atom below the crystal, which counts as a tie, and has nearly the same volume.", "The relaxed crystal is itself among the listed phases, one built by analogy with a form of CsCeS₂.", "The magnetic order is undecided, since the lowest states are too close to rank with confidence."]}, "run_times": {"relaxation_and_ground_state": ["r²SCAN+rVV10 single point, 9 runs (spin-polarised): from 16 s (4 atoms, 196 k-points, light settings) to 64 s (4 atoms, 1,024 k-points, light settings) on 4 vCPUs (Intel Xeon), summing to 4.7 min.", "r²SCAN+rVV10 single point, 8 runs (spin-polarised): from 6 s (8 atoms, 200 k-points, light settings) to 98 s (16 atoms, 256 k-points, light settings) on 16 vCPUs, summing to 4.8 min.", "r²SCAN+rVV10 relaxation, 2 runs (4 atoms, spin-polarised): 22 s (392 k-points, 5 steps) and 84 s (2,048 k-points, 3 steps) on 16 vCPUs.", "r²SCAN+rVV10 single point with band energies, 2 runs (4 atoms, 2,048 k-points, spin-polarised): 36 s (bands at 8 k-points) and 57 s (bands at 213 k-points) on 16 vCPUs (Intel Xeon).", "r²SCAN+rVV10 single point with density of states (4 atoms, 1,323 k-points, spin-polarised): 24 s on 16 vCPUs (Intel Xeon).", "r²SCAN+rVV10+SOC single point with density of states (4 atoms, 1,323 k-points): 54 s on 16 vCPUs (AMD EPYC).", "Together these used 2.8 vCPU-hours."]}}